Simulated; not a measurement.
{"material": "amorphous SiO₂/largely crystalline HfO₂ with an oxide layer of 75% Rb and 25% Ga", "family": "dipole layers between amorphous silica and largely crystalline hafnia", "design": {"dopant": "Ga", "codopant": "Rb", "share": 75}, "added_cations_1e14_per_cm2": {"Ga": 1.81, "Rb": 5.44}, "method": "Learned potentials made this structure. NEP89 quenched the two films, and PET-MAD relaxed them, and then, with every mass set to 25 u, melted the middle of the stack at 5000 K, held it at 3200 K for 4.5 ps, cooled it to 1400 K in 9 ps and then to 100 K, and relaxed it. r²SCAN at 500 eV (PAW, Γ point, dipole correction) then relaxed it for up to 12 steps, towards 0.12 eV/Å. Atoms tagged 0 stayed where the potentials put them, and those tagged 2 moved as one body. The undoped stacks' and crystalline oxides' values were calculated beforehand in the DFT code, with the same PAW files. A threshold shift is the vacuum step of a blank, which is the same stack with a layer of HfO₂, less this stack's.", "check_against_measurements": "This method missed its check: for six elements, differences between mean shifts were 0.32 V off, where 0.25 was allowed and predicting no change gives 0.44. That supports a large change's direction, and not its size. The other quantities are unchecked. No measured shift was compared for Ga. No measured shift was compared for Rb.", "limits": "There is no silicon channel, gate metal or fixed charge, and the layer was put at the interface by hand. The potentials have no explicit long-range electrostatics. PET-MAD's energies favour large dipoles more than r²SCAN's do, so it probably exaggerates differences between layers. The slab's free faces can set its gap. The melt's height is fixed by an assumed volume for each oxide, which the added thickness mostly repeats.", "note": "This is one small glass. Its step scatters from glass to glass by 0.6 to 1.2 V, depending on the layer, so only the mean of many is a prediction. A state's shares are as the DFT code divides it among the atoms, and another division would give other shares.", "zero_of_the_shifts": "The blank only adds HfO₂ to HfO₂, which should shift nothing, yet its vacuum step lies 0.26 ± 0.05 V from that of the stack with no layer, for an unknown cause. So the zero of these shifts is unsure by about that much, and those from the blank were mostly more negative than the measured ones.", "threshold_shift_of_all_cells_V": {"mean": -1.394, "standard_error": 0.114, "cells": 125, "mean_from_the_stack_with_no_layer": -1.127}, "r2SCAN": {"vacuum_step_hafnia_less_silica_eV": 0.808, "slab_gap_eV": 2.999, "highest_filled_state_shares": {"O": 0.95, "Si": 0.0, "Hf": 0.02, "Rb": 0.01, "Ga": 0.02}, "lowest_empty_state_shares": {"O": 0.68, "Si": 0.27, "Hf": 0.0, "Rb": 0.05, "Ga": 0.0}, "threshold_shift_V": -1.777, "largest_force_left_eV_per_angstrom": 0.085, "dopants": {"Ga": {"effective_coordination_number": 3.97, "oxygen_bond_angstrom": 1.861, "share_of_its_oxygens_on_Si": 0.0, "share_of_its_oxygens_on_Hf": 1.0}, "Rb": {"effective_coordination_number": 5.05, "oxygen_bond_angstrom": 2.85, "share_of_its_oxygens_on_Si": 0.55, "share_of_its_oxygens_on_Hf": 0.55}}, "Si_O_Si_bridges": 45, "oxygens_on_one_Si": 5, "O_O_bonds": 0}, "structure_from_the_learned_potentials": {"cell_angstrom": [10.5, 10.5, 29.0], "elements": "O O O Si O O Si O O Si Si Si O O Si Si O Si O Si O Si Si Si O O Si O Si O O O Si Si O O Si O O Si O O Si O O O O O O O O O O Si O Si Si O O Si O O O O O O O O Si O O O O Hf Hf O O O O O O O O Hf Hf O O Hf O O O Hf O O O O Hf Hf O O O O Hf O Hf O O O Hf O Hf Hf O O O O O Hf Hf Hf O O O Hf Hf O O Hf O Hf O O O Hf O Hf O O O O Hf O Hf O Rb Rb Ga O Rb Rb O Rb O Rb O O Ga O", "tags": "01101111001111000100001000001101110101111011110100001100111001111000101021211221222121121211111111222211122221221211122112212211122222112112221111111111111111", "positions_angstrom": [[9.99, 1.163, 5.209], [6.712, 0.931, 10.895], [3.372, 7.659, 13.235], [6.334, 0.602, 6.999], [10.292, 8.135, 9.124], [7.486, 5.365, 12.207], [8.35, 4.118, 11.634], [0.531, 9.246, 11.291], [8.33, 4.993, 7.702], [7.31, 4.896, 8.966], [10.487, 1.618, 9.056], [3.572, 7.716, 9.129], [8.425, 9.459, 10.395], [0.663, 2.787, 9.951], [10.016, 8.405, 7.59], [2.273, 7.023, 6.819], [2.165, 5.665, 5.921], [7.388, 6.736, 11.338], [5.89, 4.426, 8.285], [10.462, 2.546, 5.998], [2.137, 4.033, 7.99], [7.879, 7.685, 5.776], [3.919, 3.822, 11.675], [8.198, 4.75, 6.085], [9.816, 9.944, 7.089], [5.176, 10.099, 6.447], [4.969, 8.501, 6.669], [7.59, 0.715, 5.98], [6.376, 2.131, 11.946], [7.147, 6.313, 9.781], [8.616, 7.689, 7.213], [5.395, 3.238, 11.255], [0.183, 5.815, 11.248], [9.769, 8.586, 10.551], [2.608, 6.528, 8.344], [8.025, 3.922, 10.058], [9.007, 10.452, 5.764], [1.506, 6.322, 11.998], [3.383, 2.881, 12.879], [7.749, 0.318, 9.776], [2.57, 0.386, 11.41], [3.49, 7.952, 6.224], [3.177, 6.668, 12.056], [9.448, 7.051, 11.252], [8.967, 1.354, 9.566], [5.644, 1.674, 13.324], [8.546, 9.016, 5.012], [9.896, 4.554, 11.958], [6.987, 0.029, 8.364], [0.841, 7.789, 6.868], [8.214, 6.169, 5.242], [1.482, 3.083, 5.637], [2.901, 3.949, 10.449], [4.312, 2.346, 14.125], [6.249, 7.796, 5.931], [5.566, 3.624, 6.886], [1.604, 4.03, 9.49], [6.789, 7.935, 12.05], [0.874, 0.302, 9.239], [2.477, 4.132, 6.405], [10.492, 2.224, 7.581], [7.834, 2.784, 12.381], [3.835, 7.091, 10.594], [2.653, 9.02, 9.421], [4.029, 5.289, 12.332], [5.664, 2.043, 7.199], [4.088, 3.887, 6.258], [4.992, 8.235, 8.258], [1.78, 10.044, 10.382], [6.736, 4.058, 5.838], [0.634, 5.325, 9.788], [9.41, 3.754, 5.655], [3.569, 0.377, 21.974], [9.103, 0.32, 19.886], [2.157, 5.634, 22.459], [2.908, 1.051, 18.069], [2.167, 9.512, 20.164], [8.777, 2.135, 23.939], [8.779, 9.131, 23.94], [2.632, 3.703, 18.118], [1.042, 0.384, 22.174], [6.293, 3.885, 22.174], [0.72, 9.135, 23.986], [6.434, 5.565, 18.411], [10.073, 0.383, 23.566], [7.431, 7.409, 18.462], [0.1, 0.622, 18.348], [2.158, 9.134, 22.46], [7.75, 3.747, 18.378], [8.778, 5.635, 23.941], [0.047, 3.854, 18.346], [9.088, 3.881, 19.915], [7.715, 2.063, 20.381], [5.579, 1.341, 17.111], [2.452, 5.45, 20.229], [10.104, 8.963, 19.545], [3.913, 7.245, 19.564], [6.607, 2.117, 18.661], [8.821, 7.378, 21.982], [3.528, 9.132, 23.932], [8.821, 0.379, 21.983], [0.719, 2.135, 23.987], [9.566, 10.27, 16.696], [4.689, 9.126, 19.483], [0.987, 5.642, 18.735], [6.294, 0.386, 22.174], [3.568, 3.881, 21.976], [1.04, 3.884, 22.171], [4.821, 7.384, 23.561], [9.955, 6.717, 17.929], [7.409, 9.135, 22.467], [2.156, 2.135, 22.459], [7.811, 9.189, 20.431], [5.967, 2.134, 23.987], [3.452, 1.387, 15.082], [7.335, 5.716, 16.495], [10.213, 2.16, 20.256], [4.82, 0.383, 23.559], [10.073, 3.883, 23.565], [1.176, 2.208, 18.814], [2.438, 2.2, 20.377], [1.042, 7.383, 22.173], [6.294, 7.385, 22.176], [3.886, 3.868, 19.843], [4.821, 3.884, 23.56], [5.968, 5.634, 23.988], [4.989, 1.981, 19.92], [3.991, 2.42, 16.882], [5.021, 5.525, 20.074], [7.408, 2.135, 22.466], [3.526, 2.132, 23.93], [3.528, 5.635, 23.931], [0.721, 5.633, 23.986], [10.073, 7.383, 23.565], [0.793, 9.233, 16.814], [8.835, 7.415, 19.874], [3.57, 7.38, 21.974], [5.21, 3.746, 18.1], [2.152, 7.36, 18.514], [8.818, 3.882, 21.983], [7.408, 5.635, 22.468], [5.967, 9.136, 23.987], [3.72, 0.301, 19.844], [7.672, 5.555, 20.259], [5.336, 6.236, 14.732], [1.072, 8.596, 14.263], [1.193, 9.005, 18.574], [4.779, 3.482, 15.171], [5.792, 9.176, 16.911], [7.886, 3.112, 15.481], [9.718, 0.942, 15.257], [0.839, 1.714, 13.2], [10.227, 5.673, 20.237], [4.815, 9.663, 12.346], [8.53, 8.671, 16.008], [8.025, 0.598, 18.158], [8.468, 7.094, 16.86], [4.832, 6.725, 17.889]]}, "structure_after_r2SCAN": {"cell_angstrom": [10.5, 10.5, 29.0], "elements": "O O O Si O O Si O O Si Si Si O O Si Si O Si O Si O Si Si Si O O Si O Si O O O Si Si O O Si O O Si O O Si O O O O O O O O O O Si O Si Si O O Si O O O O O O O O Si O O O O Hf Hf O O O O O O O O Hf Hf O O Hf O O O Hf O O O O Hf Hf O O O O Hf O Hf O O O Hf O Hf Hf O O O O O Hf Hf Hf O O O Hf Hf O O Hf O Hf O O O Hf O Hf O O O O Hf O Hf O Rb Rb Ga O Rb Rb O Rb O Rb O O Ga O", "tags": "01101111001111000100001000001101110101111011110100001100111001111000101021211221222121121211111111222211122221221211122112212211122222112112221111111111111111", "positions_angstrom": [[9.99, 1.163, 5.209], [6.755, 0.89, 10.884], [3.415, 7.576, 13.28], [6.334, 0.602, 6.999], [10.308, 8.114, 9.109], [7.503, 5.383, 12.184], [8.373, 4.132, 11.626], [0.618, 9.231, 11.253], [8.33, 4.993, 7.702], [7.31, 4.896, 8.966], [10.501, 1.618, 9.058], [3.579, 7.708, 9.131], [8.502, 9.464, 10.372], [0.674, 2.781, 9.95], [10.016, 8.405, 7.59], [2.273, 7.023, 6.819], [2.165, 5.665, 5.921], [7.384, 6.745, 11.321], [5.89, 4.426, 8.285], [10.462, 2.546, 5.998], [2.137, 4.033, 7.99], [7.879, 7.685, 5.776], [3.968, 3.767, 11.684], [8.198, 4.75, 6.085], [9.816, 9.944, 7.089], [5.176, 10.099, 6.447], [4.969, 8.501, 6.669], [7.59, 0.715, 5.98], [6.43, 2.101, 11.912], [7.154, 6.318, 9.764], [8.616, 7.689, 7.213], [5.433, 3.191, 11.217], [0.227, 5.805, 11.25], [9.832, 8.577, 10.549], [2.608, 6.528, 8.344], [8.041, 3.933, 10.046], [9.007, 10.452, 5.764], [1.568, 6.259, 11.998], [3.478, 2.848, 12.924], [7.782, 0.299, 9.766], [2.706, 0.365, 11.309], [3.49, 7.952, 6.224], [3.236, 6.624, 12.072], [9.52, 7.052, 11.245], [8.976, 1.357, 9.532], [5.74, 1.623, 13.287], [8.546, 9.016, 5.012], [9.916, 4.562, 11.949], [6.987, 0.029, 8.364], [0.841, 7.789, 6.868], [8.214, 6.169, 5.242], [1.482, 3.083, 5.637], [2.933, 3.877, 10.459], [4.436, 2.262, 14.135], [6.249, 7.796, 5.931], [5.566, 3.624, 6.886], [1.637, 4.01, 9.507], [6.843, 8.001, 11.973], [0.892, 0.304, 9.225], [2.477, 4.132, 6.405], [10.492, 2.224, 7.581], [7.875, 2.782, 12.344], [3.84, 7.108, 10.601], [2.642, 9.004, 9.334], [4.1, 5.249, 12.291], [5.664, 2.043, 7.199], [4.088, 3.887, 6.258], [4.992, 8.235, 8.258], [1.839, 10.037, 10.334], [6.736, 4.058, 5.838], [0.681, 5.314, 9.789], [9.41, 3.754, 5.655], [4.014, -0.02, 21.952], [9.522, -0.08, 19.872], [2.601, 5.236, 22.437], [3.347, 0.664, 18.05], [2.589, 9.117, 20.11], [9.222, 1.738, 23.916], [9.224, 8.734, 23.918], [3.04, 3.33, 18.113], [1.486, -0.013, 22.152], [6.737, 3.488, 22.152], [1.164, 8.738, 23.964], [6.856, 5.181, 18.41], [10.518, -0.014, 23.544], [7.909, 6.994, 18.421], [0.495, 0.249, 18.333], [2.602, 8.736, 22.437], [8.178, 3.358, 18.336], [9.223, 5.238, 23.919], [0.469, 3.437, 18.341], [9.517, 3.486, 19.889], [8.151, 1.665, 20.33], [6.025, 1.056, 16.97], [2.893, 5.07, 20.201], [10.528, 8.549, 19.433], [4.321, 6.861, 19.577], [7.037, 1.73, 18.611], [9.265, 6.981, 21.959], [3.972, 8.734, 23.91], [9.266, -0.018, 21.961], [1.164, 1.738, 23.965], [9.951, 9.883, 16.714], [5.133, 8.736, 19.515], [1.427, 5.226, 18.682], [6.738, -0.011, 22.151], [4.012, 3.484, 21.954], [1.484, 3.486, 22.149], [5.265, 6.986, 23.539], [10.431, 6.232, 17.763], [7.854, 8.738, 22.444], [2.6, 1.738, 22.436], [8.268, 8.789, 20.4], [6.412, 1.737, 23.965], [3.651, 1.209, 15.045], [7.659, 5.353, 16.431], [10.656, 1.767, 20.265], [5.265, -0.014, 23.537], [10.518, 3.486, 23.543], [1.593, 1.806, 18.822], [2.888, 1.803, 20.358], [1.487, 6.986, 22.151], [6.739, 6.988, 22.154], [4.318, 3.494, 19.848], [5.265, 3.486, 23.538], [6.412, 5.236, 23.966], [5.425, 1.575, 19.856], [4.368, 2.074, 16.902], [5.458, 5.149, 20.07], [7.852, 1.738, 22.444], [3.97, 1.735, 23.907], [3.972, 5.238, 23.908], [1.165, 5.236, 23.963], [10.518, 6.986, 23.543], [1.232, 8.91, 16.76], [9.282, 7.018, 19.86], [4.014, 6.982, 21.952], [5.623, 3.381, 18.1], [2.58, 6.961, 18.472], [9.263, 3.485, 21.961], [7.853, 5.237, 22.446], [6.412, 8.739, 23.965], [4.151, -0.094, 19.842], [8.11, 5.157, 20.226], [5.258, 6.048, 15.059], [0.937, 8.155, 14.257], [1.645, 8.609, 18.505], [4.945, 3.333, 15.21], [6.328, 8.833, 17.01], [8.154, 2.766, 15.451], [9.992, 0.558, 15.267], [1.081, 1.42, 13.338], [10.662, 5.302, 20.175], [4.828, 9.63, 12.566], [8.999, 8.242, 15.968], [8.421, 0.175, 18.132], [8.891, 6.648, 16.811], [5.258, 6.371, 17.904]]}, "run_times": ["melt and quench of 2 cells with the learned potential PET-MAD, 64 runs (158 atoms): 2,617 to 5,335 s each on 4 vCPUs (AMD EPYC, Intel Xeon).", "r²SCAN relaxation, 125 runs (158 atoms): 124 to 1,173 s each on 16 vCPUs (AMD EPYC, Intel Xeon).", "HSE06 single point, 4 runs (158 atoms): 615 to 832 s each on 16 vCPUs (Intel Xeon)."]}